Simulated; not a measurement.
{"formula": "Sc2InS", "space_group": "R-3m", "property": "optical response and colour of a metal", "method": {"name": "r²SCAN", "program": "dft", "known_error": "In our tests on 21 metals, its reflectance near 633 nm missed the measured one by 4 percentage points in the median, but by 19 to 28 in copper, TiN and AuAl₂, and in an earlier test by 38 in VN."}, "notes": ["The spectrum is that of independent particles, without local fields or spin–orbit coupling. The free electrons' damping isn't calculated, but taken as 0.1 eV. The transitions between bands are smeared by 0.1 eV, and their lifetimes, which would smooth peaks and dips, are left out.", "A reflectance is a flat surface's at normal incidence, and the colour is that of its mirror reflection in daylight. They and ε are means over polarisations. The film is free-standing and has that mean ε, and the sunlight is AM1.5G. The sphere is far smaller than the wavelength, and a value for a range is a mean over photon energy.", "The lowest plasmon is taken as the first energy at which ε₁ rises through zero with an ε₂ under 2, or under 5 if that zero is sharp. The strongest peak of energy loss can lie far higher."], "values": {"unscreened_plasma_energy_of_free_electrons_eV": 3.75, "least_unscreened_plasma_energy_over_polarisations_eV": 3.07, "polarisation_of_plasmon_and_onset": "across c", "lowest_plasmon_eV": 7.13, "interband_onset_eV": null, "reflectance_percent": {"450 nm": 44, "550 nm": 56, "633 nm": 59, "650 nm": 58}, "permittivity_at_633_nm": {"ε1": -2.5, "ε2": 21}, "interband_ε2": {"0.5 eV": 33, "0.75 eV": 27, "1 eV": 25, "1.25 eV": 22, "1.5 eV": 20, "2 eV": 20, "3 eV": 9.8, "5 eV": 8.3}, "plasmonic_quality_−ε1/ε2_at_633_nm": 0.12, "colour_CIELAB": {"L*": 79, "a*": 0, "b*": 11, "C*": 11}, "sunlight_absorbed_by_an_opaque_piece_percent": 46, "daylight_through_a_10_nm_film_percent": 29, "width_of_hyperbolic_range_eV": 0.0, "absorption_of_a_small_sphere_in_water_um2_per_um3": {"400 to 700 nm": 21, "700 to 1350 nm": 5.7}, "mean_interband_ε2_from_800_to_2500_nm": 25}, "structure": {"cell": {"a": 3.573, "c": 22.65}, "sites": [["Sc", "6c", 0, 0, 0.2326], ["In", "3a", 0, 0, 0], ["S", "3b", 0, 0, 0.5]], "relaxed_in": "r²SCAN", "starting_structure": "a calculated one from the Alexandria database"}, "ground_state": {"method": "r²SCAN", "program": "dft", "energy_above_hull_meV_per_atom": 23, "magnetic_order": "none"}, "notes_on_the_results": {"notes": ["The free electrons' plasma energy is 3.75 eV (4.1 across c and 3.1 along c). The plasmon is given for light polarised across c, where the crystal conducts best. That polarisation's ε₁ first rises through zero at 0.93 eV, but with an ε₂ of 31 that is too damped to count as a plasmon. The lowest zero that is sharp, or has little loss, is the plasmon at 7.13 eV. By axis, the lowest plasmons are: 7.13 eV (a zero at 0.93 eV is too damped) across c and none under 8 eV (a zero at 0.97 eV is too damped) along c.", "Up to 8 eV, the mean ε₂ of the transitions between bands has a local peak of 33 at 0.5 eV. For light polarised across c, the ε₂ of the transitions between bands is already over 1 at 0.3 eV, the lowest energy that is looked at, so no onset is given. A clear window, in which it stays under 1 just above the plasmon, is looked for only where the plasmon lies under 5 eV.", "At 633 nm, by axis, ε is −6.3 + 19i across c and 5.1 + 27i along c. Depending on the polarisation, it reflects 60% across c and 56% along c, a contrast of 5 points by the unrounded values.", "The absorption of a small sphere of it in water has no strong, clear peak between 0.5 and 5 eV, but rises to 65 μm² per μm³ by 5 eV. The sphere's plasmon needs ε₁ near −3.5 and a small ε₂.", "From 1.00 eV to 2.06 eV, ε₁ is negative for one polarisation and positive for another, and that is the widest of several such stretches. But to count as hyperbolic it has to be larger in size than ε₂ in both, and no such range is 0.05 eV wide. Within that stretch it comes nearest at 1.92 eV, where ε is −5.9 + 20i across c and 7.8 + 27i along c."]}, "run_times": {"this_property": ["r²SCAN single point with independent-particle optics (4 atoms, 722 k-points, 35 empty bands): 15 min on 4 vCPUs (AMD EPYC)."]}}